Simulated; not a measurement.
{"series": "The resistivity of Nb in place of an atom in conductors for wiring", "what_changes": "the conductor, and the site in a compound", "about": "These values are gathered from the members' own records, and the series may have further members that aren't given here. A pair of members is compared in the methods that have both. The methods disagree on it if two put it in opposite orders, each by more than any stated margin, and it's otherwise too close to tell if one is within that margin. Signs are counted likewise. A percentage is null where the mean size is within the margin. Agreement between methods doesn't show that they're right.", "quantities": [{"quantity": "the added resistivity in the dilute limit, in µΩ·cm per at.%, as a mean over directions", "methods_and_checks": ["The cold residual resistivity of a lone relaxed defect, by plane-wave PAW DFT, with no spin–orbit coupling. This method passed its lab check on elemental metals. The main method differed from the measured residual resistivities of 67 solutes and vacancies, in 12 elemental metals, by 30% on average, where our limit for passing is 35%. The 6 vacancies were off by a factor of 1.6 on average (5 too high), and the 12 solutes in cobalt by a factor of 1.6 on average (11 too low). The worst was a magnetic solute, too low by a factor of 4.9 in r²SCAN, but within a quarter in three other functionals. The main method differed from 6 less certain values, among them Ru's only two, by a factor of 2.3 on average. We found no measurement for Rh, Ir or a compound."], "members": [{"member": "Cu: Nb on the Cu site", "note": "Its r²SCAN energy of formation is about 0.3 eV lower than in the small cell, and so may not have converged.", "r²SCAN": 16.6, "PBEsol": 16.6, "RPBE": 16.8, "LAK": 16.7}, {"member": "Al3Sc: Nb on the Al site", "r²SCAN": 26.3, "PBEsol": 27.0, "RPBE": 26.2, "LAK": 25.5}, {"member": "Al3Sc: Nb on the Sc site", "r²SCAN": 6.67, "PBEsol": 6.4, "RPBE": 6.68, "LAK": 6.76}, {"member": "CoSi2: Nb off the middle of the Co site", "note": "In r²SCAN it's only metastable, since the same atoms are 0.28 eV lower as a pair: Nb in a hole 2.6 Å from a vacancy on the Co site.", "r²SCAN": 19.3, "PBEsol": 18.9, "RPBE": 19.0, "LAK": 19.6}, {"member": "CoSi2: Nb on the Si site", "r²SCAN": 12.4, "PBEsol": 12.7, "RPBE": 12.1, "LAK": 11.9}, {"member": "CuAl2: Nb on the Al site", "r²SCAN": 16.3, "PBEsol": 15.4, "RPBE": 14.8, "LAK": 16.3}, {"member": "CuAl2: Nb on the Cu site", "note": "In r²SCAN it lies 1.0 eV above two separate defects, Nb on the Al site and Al on the Cu site, so it's probably only metastable against parting into those.", "r²SCAN": 20.2, "PBEsol": 19.0, "RPBE": 18.4, "LAK": 20.4}, {"member": "Ir: Nb on the Ir site", "note": "Spin–orbit coupling, which these values lack, raises the small cell's by 23%.", "r²SCAN": 2.53, "PBEsol": 2.4, "RPBE": 2.47, "LAK": 2.69}, {"member": "Mo: Nb on the Mo site", "r²SCAN": 0.265, "PBEsol": 0.245, "RPBE": 0.252, "LAK": 0.302}, {"member": "NiAl: Nb on the Al site", "r²SCAN": 10.9, "PBEsol": 11.3, "RPBE": 11.1, "LAK": 10.4}, {"member": "NiAl: Nb on the Ni site", "r²SCAN": 19.7, "PBEsol": 19.6, "RPBE": 19.7, "LAK": 19.7}, {"member": "NiSi: Nb on the Ni site", "r²SCAN": 33.8, "PBEsol": 33.0, "RPBE": 34.1, "LAK": 34.9}, {"member": "NiSi: Nb on the Si site", "r²SCAN": 34.7, "PBEsol": 35.4, "RPBE": 35.0, "LAK": 34.4}, {"member": "Rh: Nb on the Rh site", "r²SCAN": 2.39, "PBEsol": 2.31, "RPBE": 2.37, "LAK": 2.57}, {"member": "Ru: Nb on the Ru site", "r²SCAN": 2.6, "PBEsol": 2.54, "RPBE": 2.58, "LAK": 2.73}, {"member": "RuAl: Nb on the Al site", "r²SCAN": 4.27, "PBEsol": 4.25, "RPBE": 4.25, "LAK": 4.31}, {"member": "RuAl: Nb on the Ru site", "note": "The small cell's value is 23% lower, so the large one's may not have converged. In r²SCAN it lies 0.8 eV above two separate defects, Nb on the Al site and Al on the Ru site, so it's probably only metastable against parting into those.", "r²SCAN": 6.79, "PBEsol": 7.2, "RPBE": 7.13, "LAK": 6.54}, {"member": "Ta: Nb on the Ta site", "note": "Spin–orbit coupling, which these values lack, raises the small cell's by 37%.", "r²SCAN": 0.18, "PBEsol": 0.15, "RPBE": 0.175, "LAK": 0.254}, {"member": "TiSi2: Nb on the Si site", "note": "In r²SCAN it lies 0.7 eV above two separate defects, Nb on the Ti site and Ti on the Si site, so it's probably only metastable against parting into those.", "r²SCAN": 29.9, "PBEsol": 30.6, "RPBE": 30.2, "LAK": 29.1}, {"member": "TiSi2: Nb on the Ti site", "r²SCAN": 1.88, "PBEsol": 1.84, "RPBE": 1.92, "LAK": 1.87}, {"member": "Al: Nb on the Al site", "r²SCAN": 7.85, "PBEsol": 7.25, "RPBE": 7.16, "LAK": 8.29}, {"member": "Co: Nb on the Co site"}, {"member": "W: Nb on the W site", "note": "Spin–orbit coupling, which these values lack, raises the small cell's by 45%.", "r²SCAN": 0.347, "PBEsol": 0.319, "RPBE": 0.326, "LAK": 0.396}, {"member": "Ag: Nb on the Ag site", "r²SCAN": 13.4, "PBEsol": 18.7, "RPBE": 13.9}, {"member": "Au: Nb on the Au site", "note": "In r²SCAN the large cell's run didn't converge, or left the magnetic state that it began in.", "r²SCAN": 16.5, "PBEsol": 16.9, "RPBE": 17.0}, {"member": "Ni: Nb on the Ni site"}, {"member": "Pd: Nb on the Pd site"}, {"member": "Pt: Nb on the Pt site"}, {"member": "V: Nb on the V site"}]}]}